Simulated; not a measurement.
{"material": "amorphous Zn₆₀Ge₂₀W₂₀ oxide", "nominal_atomic_percent": {"Ge": 7.69, "O": 61.54, "W": 7.69, "Zn": 23.08}, "how_its_cells_were_made": "The learned potential PET-MAD-S 1.6 cooled 6 melts of about 104 atoms (starting temperature 2300 to 2600 K) at 51 to 57 K/ps, with its pressure corrected to DFT's, to 45% of their starting temperature, and then to 300 K in a few ps. VASP, in r²SCAN+rVV10 without spin, then relaxed each glass's atoms and volume at 0 K. Springs kept the hot anions from pairing. So fast a quench leaves more disorder than a real glass has, and the composition may really crystallise or unmix.", "cell": "Number 3 of 6. One cell's values scatter about the glass's.", "atoms_in_the_cell": {"Ge": 8, "O": 64, "W": 8, "Zn": 24}, "structure": {"method": "A learned potential's quench, last relaxed in r²SCAN+rVV10 by our DFT code.", "cubic_cell_side_angstrom": 11.209, "positions_angstrom": {"Ge": [[2.79, 9.13, 10.81], [5.97, 9.08, 3.91], [11.1, 8.46, 3.21], [9.1, 0.17, 7.08], [3.71, 0.46, 4.75], [6.31, 0.26, 2.25], [7.5, 8.76, 6.44], [4.37, 3.41, 5.09]], "O": [[1.61, 8.27, 3.55], [8.01, 10.44, 5.98], [10.45, 9.69, 4.32], [1.25, 9.85, 10.45], [1.03, 2.32, 7.98], [5.38, 11.03, 8.1], [8.29, 4.0, 4.5], [8.48, 6.14, 9.4], [3.73, 8.25, 7.4], [5.66, 2.87, 9.46], [2.14, 10.51, 7.98], [9.65, 1.58, 6.3], [3.91, 10.47, 5.95], [11.13, 2.14, 3.6], [4.86, 1.75, 4.82], [5.02, 5.92, 8.63], [2.84, 11.02, 3.37], [5.97, 8.51, 5.58], [6.82, 6.46, 3.47], [3.56, 3.52, 6.64], [4.66, 8.24, 3.17], [9.78, 4.3, 2.37], [3.66, 6.26, 5.28], [10.14, 11.04, 10.32], [8.86, 4.42, 7.08], [9.46, 2.58, 9.23], [0.15, 4.01, 5.82], [2.07, 1.35, 4.99], [6.65, 5.87, 6.62], [3.9, 3.47, 0.63], [3.17, 3.62, 3.79], [9.75, 2.06, 0.75], [8.23, 7.22, 1.19], [4.07, 9.57, 9.66], [0.71, 7.47, 6.32], [6.36, 9.88, 1.39], [0.44, 11.04, 2.19], [5.73, 4.37, 4.67], [2.81, 4.19, 9.29], [3.27, 10.07, 0.99], [4.07, 5.69, 2.19], [10.32, 10.15, 7.41], [8.82, 7.72, 5.99], [8.07, 0.42, 8.5], [6.99, 8.48, 8.07], [7.68, 9.03, 3.51], [2.91, 1.36, 10.12], [10.72, 7.94, 9.3], [2.14, 2.0, 1.88], [6.97, 3.48, 1.53], [5.53, 10.8, 3.74], [2.74, 7.42, 10.98], [5.8, 7.44, 10.99], [0.66, 3.02, 10.73], [5.19, 1.25, 1.42], [7.41, 1.09, 10.9], [6.58, 2.86, 6.78], [7.91, 0.77, 2.79], [10.61, 5.73, 0.06], [1.46, 4.74, 1.7], [7.89, 9.21, 10.46], [10.28, 6.91, 3.62], [10.68, 8.5, 1.54], [11.1, 5.23, 8.45]], "W": [[7.07, 8.38, 0.56], [9.11, 1.33, 10.43], [1.26, 1.08, 3.13], [3.79, 9.97, 7.8], [1.9, 2.7, 9.54], [7.41, 4.28, 6.08], [10.24, 6.29, 9.6], [3.11, 4.23, 2.02]], "Zn": [[3.46, 0.78, 0.71], [6.34, 1.57, 8.3], [11.06, 10.05, 0.55], [11.03, 3.83, 1.0], [4.11, 6.68, 10.05], [3.06, 9.16, 2.65], [8.76, 10.61, 3.94], [10.54, 8.74, 6.09], [8.41, 7.21, 4.1], [6.87, 6.55, 8.56], [0.28, 9.89, 8.85], [4.93, 6.36, 3.86], [2.21, 7.39, 5.18], [9.86, 6.27, 1.8], [5.86, 2.76, 0.14], [10.3, 3.88, 4.2], [4.59, 3.99, 8.41], [10.26, 3.04, 7.44], [8.53, 2.63, 2.18], [4.72, 6.65, 6.78], [1.7, 2.87, 6.17], [0.21, 5.73, 6.55], [6.85, 10.14, 9.09], [6.94, 4.77, 2.8]]}}, "density": {"method": "The volume that VASP's r²SCAN+rVV10 gave after the learned potential's quench.", "known_error": "It was 4% from the measured density (root mean square) in 45 oxide glasses and dense films.", "g_per_cm3": 5.48}, "thermal_conductivity": {"method": "Calculated by the harmonic theory of Allen and Feldman, in r²SCAN+rVV10 without spin, by our plane-wave PAW DFT code. That relaxed the cell's atoms again at its volume, to 0.003 eV/Å, and found its force constants by perturbation theory, at 500 eV and Γ. They were interpolated to 4×4×4 wavevectors, with the long-ranged forces of the Born charges. A mode's diffusivity sums its couplings to the others by the heat flux, and we gave that sum's delta function a Gaussian's standard deviation of 0.9 meV, which is four spacings of the lower half of the modes. The modes have Bose–Einstein statistics, and the structure is frozen at every temperature. Anharmonicity, the long free paths of sound waves, any electrons' heat and a film's interfaces are left out.", "known_error": "It usually reads low, and it failed its check on films. For about 55 bulk oxide glasses at room temperature, it gave a median 0.8 of the measured value, and 0.65 to 1.1 for eight in ten. About a quarter of those were measured as diffusivities, which we multiplied by our own heat capacities. For 19 oxide and nitride films the median was 0.8 too, but that range was 0.5 to 1.6, and it predicted the changes between one laboratory's films no better than assuming none. In–Zn and In–Ga–Zn oxides read 0.45 to 0.75, and no oxide of Hf or Zr could be checked. Other temperatures are nearly unchecked, and the cold values can be much lower still, as Si₃N₄'s was at 100 K.", "cautions": ["Some of these results are doubtful; see the notes after them."], "at_300_k_w_per_m_k": 0.583, "along_x_y_and_z_at_300_k_w_per_m_k": [0.566, 0.537, 0.644], "by_temperature_w_per_m_k": {"100 K": 0.388, "150 K": 0.473, "200 K": 0.524, "250 K": 0.558, "300 K": 0.583, "400 K": 0.614, "500 K": 0.632, "600 K": 0.644}, "notes_on_the_results": {"cautions": ["In this cell, some interpolated modes away from Γ are imaginary, and are left out."]}}, "dielectric_response": {"method": "Perturbation theory in r²SCAN+rVV10 by our DFT code, on a shifted 2×2×2 mesh, with the ions' part from the harmonic modes at Γ. One soft mode can dominate that part in a cell.", "known_error": "These weren't themselves checked against measurements. In 356 oxide cells both constants were a median 2% above those of a method in VASP, whose static constant erred by about 25% against measured oxides. That one was 1.6 to 1.8 times too high for five of nine films with much La or Zr, and only 0.4 to 0.6 of the four highest measured constants, those of Nb₂O₅, SrTa₂O₆, LaLuO₃ and a bismuth borate.", "electronic_dielectric_constant": 3.54, "static_dielectric_constant": 12.2, "mean_born_charges_e": {"Ge": 3.34, "O": -1.82, "W": 4.54, "Zn": 2.23}}, "run_times": ["r²SCAN+rVV10 relaxation, perturbation theory with a field and Allen–Feldman sums in our DFT code (104 atoms): 652 s on 16 vCPUs (AMD EPYC)."]}